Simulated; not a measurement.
{"formula": "K2SrBr4", "space_group": "Pbam", "property": "band gap", "method": {"name": "HSE06, without phonons or spin–orbit coupling, but for the values that name the coupling", "program": "dft"}, "notes": ["The change that spin–orbit coupling makes to the gap is from HSE06 made self-consistent with it."], "structure": {"cell": {"a": 8.11, "b": 13.243, "c": 4.63}, "sites": [["K", "4g", 0.0842, 0.3165, 0], ["Sr", "2b", 0, 0, 0.5], ["Br", "4g", 0.2369, 0.0481, 0], ["Br", "4h", 0.1376, 0.7901, 0.5]], "relaxed_in": "r²SCAN+rVV10", "starting_structure": "a guess, made by putting other elements into another crystal's structure, and relaxing or resizing it with learned potentials"}, "values": {"band_gap_eV": 5.57, "gap_type": "direct", "valence_top_at": "Γ", "conduction_bottom_at": "Γ", "least_direct_gap_eV": 5.57, "band_gap_with_spin_orbit_eV": 5.45, "least_direct_gap_with_spin_orbit_eV": 5.45}, "ground_state": {"method": "r²SCAN+rVV10", "program": "dft", "energy_above_hull_meV_per_atom": 12, "band_gap_eV": 4.93, "magnetic_order": "none"}, "notes_on_the_results": {"on_the_method": {"known_error": "In our tests on ten ionic halides to which it gave 4 to 6 eV, HSE06 was 1.1 to 2.6 eV narrower than the measured band gap."}}, "run_times": {"this_property": ["HSE06 single point with band energies, 2 runs (14 atoms): 20 s (18 k-points, bands at 6 k-points) and 20 s (8 k-points, bands at 4 k-points) on 16 vCPUs (Intel Xeon).", "r²SCAN+SOC single point with band energies (14 atoms, 12 k-points, with a search for the band edges over many further k-points): 5 s on 16 vCPUs (AMD EPYC).", "HSE06+SOC single point (14 atoms, 8 k-points): 56 s on 16 vCPUs (Intel Xeon).", "r²SCAN single point, 2 runs (14 atoms): 15 s (24 k-points) and 30 s (96 k-points) on 4 vCPUs (Intel Xeon).", "r²SCAN single point with band energies (14 atoms, 24 k-points, bands at 44 k-points): 12 s on 16 vCPUs (Intel Xeon).", "r²SCAN single point with band energies (14 atoms, 24 k-points, bands at 4 k-points): 14 s on 4 vCPUs (Intel Xeon).", "Together these used 34 vCPU-minutes."]}}